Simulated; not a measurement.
{"formula": "YbZn11", "space_group": "I4_1/amd", "property": "optical response and colour of a metal", "method": {"name": "r²SCAN", "program": "dft", "known_error": "In our tests on 21 metals, its reflectance near 633 nm missed the measured one by 4 percentage points in the median, but by 19 to 28 in copper, TiN and AuAl₂, and in an earlier test by 38 in VN."}, "notes": ["The spectrum is that of independent particles, without local fields or spin–orbit coupling. The free electrons' damping isn't calculated, but taken as 0.1 eV. The transitions between bands are smeared by 0.1 eV, and their lifetimes, which would smooth peaks and dips, are left out.", "A reflectance is a flat surface's at normal incidence, and the colour is that of its mirror reflection in daylight. They and ε are means over polarisations. The film is free-standing and has that mean ε, and the sunlight is AM1.5G. The sphere is far smaller than the wavelength, and a value for a range is a mean over photon energy.", "Correlation, which makes the electrons of a narrow f band heavier, is left out, so the real plasma energies are probably lower. r²SCAN misplaces the f levels of Yb, so the transitions from or to them are unreliable.", "The lowest plasmon is taken as the first energy at which ε₁ rises through zero with an ε₂ under 2, or under 5 if that zero is sharp. The strongest peak of energy loss can lie far higher. Over 8 eV ε₁ often grazes zero, so the plasmon can be many eV wide, and another zero could have counted. Its energy hasn't been tested against measurement.", "The remaining notes are on the crystal's structure and ground state.", "r²SCAN binds trivalent Yb too weakly, by about 0.6 eV for each Yb atom beyond its usual error, and divalent YbCl₂ by 0.4, in our tests against measurement. It also puts Yb's filled 4f levels too high, which narrows the gap of a compound of divalent Yb or closes it."], "structure": {"origin_choice": 2, "cell": {"a": 10.46, "c": 6.702}, "sites": [["Yb", "4a", 0, 0.75, 0.125], ["Zn", "4b", 0, 0.25, 0.375], ["Zn", "8d", 0, 0, 0.5], ["Zn", "32i", 0.1212, 0.0447, 0.1777]], "relaxed_in": "r²SCAN", "starting_structure": "a calculated one from the Materials Project"}, "values": {"unscreened_plasma_energy_of_free_electrons_eV": 3.9, "least_unscreened_plasma_energy_over_polarisations_eV": 3.51, "polarisation_of_plasmon_and_onset": "across c", "lowest_plasmon_eV": 12.04, "interband_onset_eV": null, "reflectance_percent": {"450 nm": 73, "550 nm": 72, "633 nm": 69, "650 nm": 69}, "permittivity_at_633_nm": {"ε1": -8.9, "ε2": 46}, "interband_ε2": {"0.5 eV": 93, "0.75 eV": 61, "1 eV": 47, "1.25 eV": 54, "1.5 eV": 53, "2 eV": 45, "3 eV": 17, "5 eV": 3.7}, "plasmonic_quality_−ε1/ε2_at_633_nm": 0.19, "colour_CIELAB": {"L*": 88, "a*": -2, "b*": -1, "C*": 3}, "sunlight_absorbed_by_an_opaque_piece_percent": 30, "daylight_through_a_10_nm_film_percent": 8, "width_of_hyperbolic_range_eV": 0.0, "absorption_of_a_small_sphere_in_water_um2_per_um3": {"400 to 700 nm": 7.4, "700 to 1350 nm": 2.7}, "mean_interband_ε2_from_800_to_2500_nm": 58}, "ground_state": {"method": "r²SCAN", "program": "dft", "energy_above_hull_meV_per_atom": 0, "magnetic_order": "none"}, "notes_on_the_results": {"notes": ["The free electrons' plasma energy is 3.90 eV (4.1 across c and 3.5 along c). The plasmon is given for light polarised across c, where the crystal conducts best. That polarisation's ε₁ first rises through zero at 0.95 eV, but with an ε₂ of 50 that is too damped to count as a plasmon. The lowest zero that is sharp, or has little loss, is the plasmon at 12.04 eV.", "For light polarised across c, the ε₂ of the transitions between bands is already over 1 at 0.3 eV, the lowest energy that is looked at, so no onset is given. A clear window, in which it stays under 1 just above the plasmon, is looked for only where the plasmon lies under 5 eV.", "At 633 nm, depending on the polarisation, it reflects 66% across c and 74% along c, a contrast of 7 points by the unrounded values.", "The absorption of a small sphere of it in water has no strong, clear peak between 0.5 and 5 eV, but rises to 77 μm² per μm³ by 5 eV. The sphere's plasmon needs ε₁ near −3.5 and a small ε₂.", "From 0.39 eV to 0.94 eV, ε₁ is negative for one polarisation and positive for another, and that is the widest of several such stretches. But to count as hyperbolic it has to be larger in size than ε₂ in both, and no such range is 0.05 eV wide. Within that stretch it comes nearest at 0.73 eV, where ε is −14 + 67i across c and 12 + 67i along c.", "The remaining notes are on the crystal's structure and ground state.", "Spin–orbit coupling takes the ground state's density of states at the Fermi level from 0.21 to 0.34 per eV per atom."]}, "run_times": {"this_property": ["r²SCAN single point with independent-particle optics (24 atoms, 180 k-points, 90-point k-mesh for the optics, 279 bands, k·p interpolation between the k-points): 77 s on 16 vCPUs (AMD EPYC)."]}}